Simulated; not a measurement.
{"property": "binding of a point defect to a dislocation", "host": "BN", "host_structure": "zinc-blende", "dislocation": "perfect screw dislocation", "burgers_vector": "1/2⟨110⟩, 2.55 Å long", "line": "⟨110⟩", "form": "another bonding, which relaxed from the start 'shuffle set, in the middle of a six-membered ring' (rings as seen along the line)", "defect": "Cu in place of B", "series": ["Substitutes for B, and its vacancy, at the perfect screw dislocation (glide set) in c-BN, by defect", "Cu in place of B at the dislocations of c-BN, by dislocation"], "definition": "The defect's energy in the perfect crystal less that at its best place found at the core, each over the same cell without it, so that a positive value means attraction. The defect is defined by the atoms added and removed, and may take any shape. The main value has the Fermi level at the middle of each method's own gap, and on each side the charge that HSE06 makes stable there, among those found. The cores' own bands keep their filling.", "cell": "A periodic cell of 576 atoms, 10.2 Å long along the line, has two straight dislocations of opposite sign. Each lies 13 Å from the nearest other, and the cell was strained to cancel its mean stress, except along the line. They were begun undissociated, and the cell is too small for widely split partials. One dislocation takes the defect.", "method": "Plane-wave PAW DFT in our DFT code, at 0 K, with no vibrations or spin–orbit coupling. Every run has a cutoff of 330 eV (the middle of its fade, and below the program's default for many elements) and Gaussian smearing of 0.01 eV. r²SCAN relaxed the structures, at its own lattice. The values in HSE06 and a dielectric-dependent r²SCAN hybrid (22.4% exact exchange, which is 1/ε∞ in r²SCAN) are single points on those. Each supercell's energy follows our DFT code's search for lower electronic states, magnetic ones included. The reference is a perfect supercell of 576 atoms with the same length along the line. Forces are under 0.02 eV/Å, at the k-point (¼, ¼, ¼). Charged cells have Kumagai and Oba's correction, with r²SCAN's static permittivity (a mean of 6.9), and the two cells are aligned by the potential at the atoms farthest from the cores. A charge counts only where our own test finds its carriers bound to the defect, and not spread through the cell or along a core. A carrier that only a hybrid's own relaxation would trap is missed.", "search": "At the core the learned potential PET-MAD made 53 relaxations, from unlike sites and from random leaps. At each charge of the main search another learned potential relaxed 29 starts. DFT relaxed 11 structures: the lowest of those and some sites picked for their strain or bonding, and at other charges its own lowest. The perfect crystal was searched likewise, with 7 in DFT.", "known_errors": "This kind of calculation missed its small check against measurements. In Si, r²SCAN binds neutral O 44% and neutral B 90% more strongly than measured, and neutral Au 53% more weakly, though measurements average over sites. A weaker check of sites, mostly against images of nitride alloys, passed with 9 of 10: in eight cases in GaN, AlN and diamond (four from one experiment) r²SCAN puts the solute on the observed side of the core, as its size alone would, and in GaN it picks the dislocation that gathers more Al, but not the one that gathers more Mg. Binding energies in other hosts, and the charge levels, are unchecked. In 15 repeats, a cell with 1.8 times the atoms changed r²SCAN's binding by 0.025 eV (3%) on average, and by up to 0.08 eV (20%) for a charged dopant in GaAs. In 5, a longer line changed it by 0.016 eV (1%) on average. In 29 random cases, two searches from different seeds, one twice as wide and neither with exchanges of atoms, gave main values within 0.05 eV in 25. For a vacancy and an interstitial in SiC they differed by 0.6 and 0.7 eV (19 and 66%). In 6 cases the energy at some charge differed by over 0.1 eV, so the other charges and the levels are less sure. On 67 bindings in 14 semiconductors, r²SCAN in VASP differed by 0.024 eV (2%) on average, and at most by 0.18 eV (43%), for Cu in InP. That leaves out five in which VASP ended in another spin state, and those in which it gave no value. In 58 tests of r²SCAN, PBEsol and RPBE on small cells, these settings gave forces within 0.5% of those at 600 eV with the default cores.", "charge": {"at_the_core": -1, "in_the_perfect_crystal": -1}, "binding_energy_eV": {"r²SCAN": 1.93, "HSE06": 1.65, "dielectric-dependent r²SCAN hybrid": 1.59}, "agreement": "All find attraction. They span 0.34 eV, or 20% of their mean size.", "by_charge": {"+2": {"r²SCAN at the core": "not calculated", "r²SCAN in the perfect crystal": "leaves holes in a band"}, "+1": {"r²SCAN at the core": "leaves holes in a band", "r²SCAN in the perfect crystal": "4 N at 1.80 Å, 3.0 μB"}, "0": {"r²SCAN at the core": "4 N at 1.81–1.90 Å, 2.0 μB", "r²SCAN in the perfect crystal": "4 N at 1.79–1.82 Å, 2.0 μB", "binding_eV": {"r²SCAN": 2.08, "HSE06": 2.06}}, "−1": {"r²SCAN at the core": "4 N + 1 B at 1.83–2.16 Å, 1.0 μB", "r²SCAN in the perfect crystal": "4 N at 1.81–1.82 Å, 1.0 μB", "binding_eV": {"r²SCAN": 1.93, "HSE06": 1.65}}, "−2": {"r²SCAN at the core": "4 N + 1 B at 1.81–2.09 Å, 0.0 μB", "r²SCAN in the perfect crystal": "4 N at 1.83 Å, 0.0 μB", "binding_eV": {"r²SCAN": 2.46, "HSE06": 2.38}}}, "charge_levels": {"about": "Transitions between the charges that count, in eV above the perfect crystal's valence edge, so with no shallow, hydrogen-like ones. HSE06 has only the charges that r²SCAN makes stable, or nearly so, in or near its gap, at the core or in the crystal. The core's are given only within the window in which the clean core stays neutral, as judged by the clean array's bands and by opening or forming a bond to trap two carriers, with like trials of one.", "r²SCAN": {"crystal's_gap": 5.0, "in_the_perfect_crystal": {"+1/0": 0.47, "0/−1": 1.63, "−1/−2": 3.17}, "window": [1.66, 3.68], "at_the_core": {"0/−1": 1.78, "−1/−2": 2.65}, "binding_eV_with_the_Fermi_level_at_the_window's_ends": [2.05, 2.46]}, "HSE06": {"crystal's_gap": 5.79, "in_the_perfect_crystal": {"+1/0": 0.69, "0/−1": 1.87, "−1/−2": 3.8}, "window": [1.71, 4.51], "at_the_core": {"0/−1": 2.28, "−1/−2": 3.07}, "binding_eV_with_the_Fermi_level_at_the_window's_ends": [2.06, 2.38]}}, "by_place": {"about": "r²SCAN's binding at each unlike place that it relaxed, with the charge 0 there and in the perfect crystal. It leaves out 1 where the defect didn't hold that charge or the other dislocation changed, which may be lower.", "columns": ["x from the core's middle (Å)", "y", "the clean site's volume (% over the crystal's)", "nearest atoms", "binding (eV)"], "rows": [[1.0, 2.2, 4.6, "4 N at 1.81–1.90 Å", 2.08], [-2.5, 0.3, -1.1, "4 N + 1 B at 1.82–2.18 Å, with 0 μB, for 2 in the crystal", 2.08], [1.8, 0.2, 1.1, "4 N at 1.76–1.87 Å, with 0 μB, for 2 in the crystal", 2.01], [-0.5, 0.4, 11.2, "3 N at 1.67–1.80 Å, with 0 μB, for 2 in the crystal", 1.27]]}, "structures_in_r²SCAN": {"about": "Of the main states. Atoms are given in Å from the guest, with z along the line, and at the core y normal to {111}. The crystal's nearest neighbours are 1.56 Å apart. A Löwdin charge depends on its basis, and suits only a comparison of the two places.", "clean_core": {"period_ang": 2.55, "in_5.11_ang_of_line": {"rings_of_3_4_5_or_7_atoms": {}, "atoms_without_their_four_usual_neighbours": {"B bonded to 3 N": 2, "N bonded to 3 B": 2}}, "shortest_and_longest_bonds_ang": {"B–N": [1.35, 1.72]}, "least_and_greatest_bond_angle_deg": [99, 122]}, "at_the_core": {"ang_from_the_core's_middle": 2.5, "clean_site's_Voronoi_volume_percent_over_the_crystal's": -1.1, "clean_site's_neighbours": {"N": 4}, "electron's_potential_energy_at_the_clean_site_over_the_far_atoms'_eV": -0.51, "nearest_atoms": "4 N + 1 B at 1.83–2.16 Å", "ang_off_its_site": 0.22, "host_atoms_that_moved_over_0.3_bonds": 0, "Lowdin_charge_e": 1.19, "moment_added_to_the_cell_muB": 1.0, "guest's_Hirshfeld_moment_muB": 0.28, "charge_correction_eV": 0.17, "atoms": ["Cu 0.00 0.00 0.00", "N 0.72 -0.51 -1.60", "N 0.78 -0.61 1.55", "N -1.76 -0.57 -0.02", "N -0.18 1.81 -0.40", "B 1.93 0.08 0.97", "B 0.69 -2.02 -1.10", "B -0.17 0.02 2.48", "B -0.93 2.13 0.91", "B 1.26 2.18 -0.52", "B -1.57 -2.06 0.13", "B 1.99 0.11 -1.68", "B -2.39 0.00 1.18", "N 2.02 1.60 0.70", "B -0.17 0.06 -2.70", "B -2.36 0.00 -1.34", "N -0.18 1.59 2.21", "B 0.76 -2.12 1.62"]}, "in_the_perfect_crystal": {"nearest_atoms": "4 N at 1.81–1.82 Å", "ang_off_its_site": 0.01, "host_atoms_that_moved_over_0.3_bonds": 0, "Lowdin_charge_e": 1.25, "moment_added_to_the_cell_muB": 1.0, "guest's_Hirshfeld_moment_muB": 0.52, "charge_correction_eV": 0.17, "atoms": ["Cu 0.00 0.00 0.00", "N 0.86 -0.64 1.45", "N 0.89 -0.60 -1.46", "N 0.00 1.82 -0.03", "N -1.71 -0.60 0.03", "B 0.03 -0.03 2.57", "B -0.73 2.12 1.25", "B 0.04 -0.01 -2.57", "B -2.24 -0.02 -1.26", "B 1.47 2.12 -0.02", "B -1.51 -2.09 0.01", "B 2.23 -0.03 1.30", "B 0.77 -2.09 -1.30", "B -2.26 -0.02 1.28", "B -0.73 2.14 -1.28", "B 2.25 -0.02 -1.31", "B 0.77 -2.12 1.31"]}}, "run_times": ["r²SCAN relaxation of the host alone in the dipole's cell, with a search for lower electronic states, in our DFT code (576 atoms): 15 s on one H100.", "a search of a defect's sites and shapes, with the learned potential PET-MAD, 2 runs (576 atoms): 395 to 544 s each on 16 vCPUs (AMD EPYC 9755).", "r²SCAN relaxation of the defect in the dipole's cell, with a search for lower electronic states, in our DFT code, 11 runs (576 atoms): 19 to 128 s each on one H100.", "relaxations with a learned potential, and not DFT, 10 runs (576 atoms): 6 to 15 s each on one shared H100.", "HSE06 single point of the defect in the dipole's cell, with a search for lower electronic states, in our DFT code, 3 runs (576 atoms): 26 to 37 s each on one H100.", "HSE06 single point of the host alone in the dipole's cell, with a search for lower electronic states, in our DFT code (576 atoms): 22 s on one H100.", "r²SCAN relaxation of carriers that the clean core traps, in the dipole's cell, with a search for lower electronic states, in our DFT code, 8 runs (576 atoms): 23 to 86 s each on one H100.", "r²SCAN relaxation of the host after the guest has left, in the dipole's cell, with a search for lower electronic states, in our DFT code (576 atoms): 23 s on one H100.", "HSE06 single point of carriers that the clean core traps, in the dipole's cell, with a search for lower electronic states, in our DFT code (576 atoms): 24 s on one H100.", "dielectric-dependent r²SCAN hybrid single point of the defect in the dipole's cell, with a search for lower electronic states, in our DFT code (576 atoms): 55 s on one H100.", "dielectric-dependent r²SCAN hybrid single point of the host alone in the dipole's cell, with a search for lower electronic states, in our DFT code (576 atoms): 36 s on one H100.", "r²SCAN relaxation of the host alone in the perfect supercell, with a search for lower electronic states, in our DFT code (576 atoms): 13 s on one H100.", "r²SCAN relaxation of the defect in the perfect supercell, with a search for lower electronic states, in our DFT code, 7 runs (576 atoms): 19 to 164 s each on one H100.", "HSE06 single point of the defect in the perfect supercell, with a search for lower electronic states, in our DFT code, 4 runs (576 atoms): 25 to 59 s each on one H100.", "HSE06 single point of the host alone in the perfect supercell, with a search for lower electronic states, in our DFT code (576 atoms): 31 s on one H100.", "dielectric-dependent r²SCAN hybrid single point of the defect in the perfect supercell, with a search for lower electronic states, in our DFT code (576 atoms): 87 s on one H100.", "dielectric-dependent r²SCAN hybrid single point of the host alone in the perfect supercell, with a search for lower electronic states, in our DFT code (576 atoms): 41 s on one H100."]}